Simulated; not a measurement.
{"material": "amorphous SiO₂", "defect": "Se in place of O", "method": "These results are calculated by density functional theory, in the hybrid HSE06 unless a key names another functional. The film is modelled by 6 periodic cells, with no surface, which were chosen from 12 for a low energy, a wide gap and few dangling bonds. First the learned potential PET-MAD-S 1.6 quenched them from the melt at about 80 K/ps, with springs to keep hot anions from pairing. r²SCAN then aged each by keeping whichever of over 100 local disturbances lowered it, and r²SCAN+rVV10 relaxed it to zero stress. Plain r²SCAN then relaxed its atoms once more. Each site is a random O atom of a cell. The film only relaxes about the defect, and isn't melted or annealed with it, so an impurity that was there during growth may be bonded otherwise. Our plane-wave PAW DFT code relaxed each charge at fixed volume and spin, first in r²SCAN (500 eV) from distorted starts and from the neighbouring charges' structures, and then in HSE06 (450 eV) from the best of those, at the k-point (¼, ¼, ¼), with Γ too for the band edges. Spin–orbit coupling and zero-point motion are left out. Charged cells have Kumagai and Oba's correction, and vertical levels that of Gake et al., both in our own code, with the film's dielectric constants from perturbation theory in r²SCAN, at Γ in one to three of its cells.", "known_error": "In our tests, mostly on vacancies, H and main-group guests in oxides and nitrides, a site's thermodynamic level in HSE06 moved by 0.05 eV in VASP at the same structures (root mean square), by 0.2 in a cell four times as large, and by 0.2 with 60% more starts, which moved a mean of six sites by 0.1. Most hardly moved, and a few by 1 eV or more. Those starts moved HSE06's vertical levels by 0.4 eV, and formation energies in both HSE06 and r²SCAN by 0.2, apart from two sites in Si₃N₄. Where we compared them, HSE06's gaps of such cells lay from about 1.5 eV under measured ones (SiO₂ and AlN) to about 1 over (Nb₂O₅), so whether a level near an edge is in a real film's gap isn't settled.", "check_against_measurements": "In HSE06, eleven vertical levels in amorphous oxides were 0.9 eV from measured absorption, photoemission and detrapping energies (root mean square), which misses our bar of 0.6, though an absorption also has the attraction that these leave out. The error in a change was 1.2 eV, against 2.1 for predicting none. HSE06's thermodynamic levels in two silicate glasses failed against redox potentials in melts: under 80% of pairs were in order, and changes were worse than predicting none. A melt compensates each charge and these cells don't, and the errors follow the defect's charge, by about 1 eV for each unit.", "warnings": ["Some of these results are doubtful; see the notes after them."], "definitions": "A level is the Fermi level at which two relaxed charges are equal in energy, whatever barrier lies between them. A vertical level keeps the atoms of its first charge, and has no attraction between electron and hole. Each method's edges are its own highest filled and lowest empty levels of the same cell with nothing added. They can be tail states, and they and the film's own traps can lie on the miscoordinated atoms that a fast quench leaves. U is the level at which a charge gains an electron less that at which it loses one. It is given only at sites where every carrier is on or beside the defect, so its mean needn't be the difference of the mean levels. A carrier counts as spread if under about half of it lies in a sphere of 15 atoms' volume. So small a cell can't hold a shallow, hydrogen-like state. A state with no unpaired electron is spin-restricted. Each method has its own state of each charge, which is the lowest that it found, except that one with a spread carrier has to be 0.7 eV lower to count, and one with a carrier trapped elsewhere 0.5 eV. Charges that weren't tried can be lower, as the film itself can trap further carriers. A bond is any contact within 0.45 Å of the covalent radii's sum that no third atom bridges at over 80°. Formation energies have the Fermi level at the method's own valence edge, and exchange atoms with trigonal Se and O₂ molecules. They leave out what the glass itself gained, where undoing the defect shows a gain. An atom's spin or share is that in its Voronoi cell.", "charges_tried": ["+2", "+1", "0", "−1"], "site": "3 of 6", "place_angstrom": [4.88, 0.26, 3.14], "bonds_of_the_O_that_was_there_in_r2scan": "Si at 1.62, Si at 1.63 Å", "the_host_cells_atoms_by_number_of_bonds_in_r2scan": {"O": {"2": 72}, "Si": {"4": 36}}, "structure_before_relaxing_made_from_the_r2scan_host": {"lattice_angstrom": [[11.573, 0.278, -0.173], [0.278, 11.647, -0.398], [-0.173, -0.398, 12.012]], "positions_angstrom": {"O1": [11.55, 1.8, 0.83], "O2": [6.22, 11.76, 7.34], "O3": [9.06, 4.94, 7.55], "O4": [9.46, 1.67, 4.5], "O5": [2.82, 9.29, 10.07], "O6": [7.83, 0.16, 9.58], "O7": [5.97, 9.45, 3.18], "O8": [5.04, 8.09, 9.3], "O9": [9.36, 8.62, 0.98], "O10": [10.92, 0.62, 6.37], "O11": [7.13, 5.08, 9.16], "O12": [0.29, 8.32, 0.13], "O13": [6.18, 2.17, 6.28], "O14": [11.46, 4.52, 8.47], "O15": [6.84, 6.25, 6.73], "O16": [9.42, 6.23, 2.07], "O17": [9.95, 2.42, 8.13], "O18": [7.97, 3.73, 5.26], "O19": [4.25, 6.67, 6.3], "O20": [4.4, 7.66, 2.12], "O21": [3.64, 11.32, 11.55], "O22": [7.16, 9.54, 8.37], "O23": [1.06, 10.72, 11.32], "O24": [9.03, 8.34, 3.58], "O25": [0.81, 1.28, 8.5], "O26": [10.84, 4.31, 1.14], "O27": [2.21, 3.88, 9.85], "O28": [11.27, 8.5, 5.04], "O29": [9.69, 3.98, 3.41], "O30": [7.28, 8.12, 10.61], "O31": [9.84, 0.25, 11.17], "O32": [7.1, 7.46, 2.0], "O33": [9.38, 9.54, 9.69], "O34": [6.67, 11.41, 4.75], "O35": [1.03, 6.26, 1.43], "O36": [5.77, 2.05, 1.22], "O37": [2.91, 9.65, 0.79], "O38": [0.55, 5.64, 10.83], "O39": [10.62, 11.47, 8.32], "O40": [3.7, 2.53, 2.79], "O41": [3.81, 9.52, 7.5], "O42": [10.87, 10.9, 0.81], "O43": [11.3, 9.16, 2.58], "O44": [2.97, 0.24, 9.46], "O45": [2.83, 4.79, 7.46], "O46": [3.2, 2.32, 7.94], "O47": [2.83, 7.27, -0.07], "O48": [8.33, 0.5, 6.56], "O49": [5.54, 6.06, 10.92], "O50": [5.14, 8.74, -0.09], "O51": [2.07, 9.24, 5.57], "O52": [10.55, 3.68, 5.95], "O53": [6.18, 2.53, 3.71], "O54": [4.28, 10.4, 4.9], "O55": [2.76, 7.27, 8.41], "O56": [4.34, 1.89, 10.96], "O57": [8.51, 7.28, 8.47], "O58": [1.81, 7.33, 3.75], "O59": [1.57, 6.69, 6.22], "O60": [5.64, 11.17, 9.85], "O61": [9.91, 10.68, 4.3], "O62": [0.06, 3.0, 11.02], "O63": [4.72, 4.18, 9.17], "O64": [2.75, 4.99, 2.92], "O65": [5.87, 7.0, 4.3], "O66": [11.7, 5.56, 3.37], "O67": [1.82, 3.33, 1.11], "O68": [5.49, 4.56, 5.28], "O69": [2.43, 0.01, 6.89], "O70": [6.23, 3.59, 11.29], "O71": [4.28, 4.17, 0.85], "Si72": [10.28, 3.91, 7.55], "Si73": [9.55, 11.15, 9.48], "Si74": [2.54, 10.13, 11.44], "Si75": [1.23, 6.99, 0.02], "Si76": [10.85, 9.31, 1.02], "Si77": [2.36, 0.97, 8.18], "Si78": [3.82, 8.29, 0.74], "Si79": [5.73, 7.65, 10.69], "Si80": [1.28, 7.89, 5.18], "Si81": [9.57, 0.42, 5.51], "Si82": [10.37, 9.19, 3.91], "Si83": [8.11, 8.6, 9.3], "Si84": [7.85, 5.89, 7.96], "Si85": [3.59, 8.6, 8.82], "Si86": [5.63, 6.13, 5.65], "Si87": [6.75, 11.07, 8.69], "Si88": [8.7, 7.67, 2.13], "Si89": [5.91, 4.7, 10.13], "Si90": [0.65, 4.19, 10.08], "Si91": [2.87, 6.34, 7.09], "Si92": [5.47, 10.8, 3.89], "Si93": [10.89, 1.11, 7.92], "Si94": [5.82, 7.87, 2.92], "Si95": [3.24, 10.19, 6.12], "Si96": [6.72, 0.65, 6.44], "Si97": [4.03, 0.35, 10.66], "Si98": [0.32, 3.05, 0.6], "Si99": [9.45, 3.27, 4.8], "Si100": [10.43, 5.05, 2.49], "Si101": [5.29, 3.13, 0.09], "Si102": [1.47, 5.98, 2.95], "Si103": [3.26, 3.78, 8.63], "Si104": [3.12, 3.77, 1.92], "Si105": [5.14, 1.8, 2.71], "Si106": [6.44, 3.27, 5.12], "Si107": [11.2, 0.36, 0.21], "Se108": [4.88, 0.26, 3.14]}}, "gap_in_hse06_ev": 7.48, "gap_in_r2scan_ev": 6.37, "levels": [{"charges": "+2/+1", "above_valence_edge_in_hse06_ev": -0.07, "below_conduction_edge_in_hse06_ev": 7.55, "above_valence_edge_in_r2scan_ev": -1.02, "notes_on_hse06": ["Here it lies below the valence edge, so charge +2 is at best metastable."]}, {"charges": "+1/0", "above_valence_edge_in_hse06_ev": 1.81, "below_conduction_edge_in_hse06_ev": 5.67, "above_valence_edge_in_r2scan_ev": 0.98}, {"charges": "0/−1", "above_valence_edge_in_hse06_ev": 7.2, "below_conduction_edge_in_hse06_ev": 0.28, "above_valence_edge_in_r2scan_ev": 6.22}], "vertical_levels": [{"from_charge": "+2", "to_charge": "+1", "above_valence_edge_in_hse06_ev": 3.84, "below_conduction_edge_in_hse06_ev": 3.63}, {"from_charge": "+1", "to_charge": "0", "above_valence_edge_in_hse06_ev": 2.89, "below_conduction_edge_in_hse06_ev": 4.59}, {"from_charge": "0", "to_charge": "+1", "above_valence_edge_in_hse06_ev": 0.76, "below_conduction_edge_in_hse06_ev": 6.72}, {"from_charge": "−1", "to_charge": "0", "above_valence_edge_in_hse06_ev": 4.83, "below_conduction_edge_in_hse06_ev": 2.65}], "u_by_charge_in_hse06_ev": {"+1": 1.88, "0": 5.38}, "states_in_hse06": [{"charge": "+2", "unpaired_electrons": 0, "carriers": "on or beside the defect", "formation_energy_in_r2scan_ev": 4.15, "correction_included_in_hse06_ev": 1.86, "bonds_of_the_added_Se": "O at 1.96, Si at 2.40 Å", "new_bonds_between_anions": ["O37–Se108 at 1.96 Å"], "other_minima": [{"uncorrected_energy_over_this_in_hse06_ev": 0.35, "unpaired_electrons": 0}, {"uncorrected_energy_over_this_in_hse06_ev": 0.68, "unpaired_electrons": 2, "carriers": "some trapped elsewhere in the film"}], "unpaired_electrons_tried_in_either_method": [0, 2], "starts": {"HSE06": 3, "r²SCAN": 15}, "largest_force_ev_per_angstrom": 0.012, "relaxed_positions_of_atoms_that_moved_over_0.15_angstrom": {"O1": [11.36, 1.8, 0.93], "O2": [6.17, 11.57, 7.06], "O4": [9.57, 1.74, 4.4], "O5": [2.52, 9.14, 10.25], "O6": [7.9, 0.18, 9.28], "O8": [4.9, 8.52, 9.41], "O10": [10.58, 0.46, 6.37], "O13": [6.04, 2.17, 6.22], "O14": [11.5, 4.43, 8.59], "O18": [8.11, 3.62, 5.57], "O21": [3.73, 11.23, 11.37], "O23": [1.07, 10.83, 11.56], "O25": [0.82, 1.21, 8.17], "O29": [9.59, 4.15, 3.56], "O34": [5.79, 11.75, 4.39], "O36": [6.02, 2.47, 1.11], "O37": [3.1, 9.82, 1.0], "O38": [0.7, 5.6, 10.86], "O39": [10.77, 11.46, 8.4], "O40": [3.99, 2.72, 2.88], "O41": [3.23, 9.43, 7.65], "O43": [11.27, 8.99, 2.48], "O45": [2.68, 4.79, 7.33], "O47": [2.8, 7.46, 0.03], "O48": [7.94, 0.3, 5.86], "O49": [5.35, 6.23, 10.59], "O51": [1.8, 9.44, 5.44], "O53": [6.56, 2.73, 3.72], "O54": [4.35, 9.73, 5.25], "O55": [2.88, 7.04, 8.64], "O59": [1.63, 6.96, 6.38], "O60": [5.72, 11.37, 9.63], "O61": [9.97, 10.7, 4.0], "O62": [0.24, 2.99, 11.18], "O63": [4.72, 4.23, 8.9], "O67": [1.8, 3.07, 1.38], "O69": [2.66, 0.01, 6.73], "O70": [6.06, 3.82, 11.13], "O71": [4.14, 4.2, 0.81], "Si77": [2.39, 0.97, 8.0], "Si79": [5.68, 7.8, 10.62], "Si81": [9.44, 0.38, 5.25], "Si85": [3.36, 8.54, 8.98], "Si87": [6.8, 11.08, 8.46], "Si89": [5.82, 4.86, 9.89], "Si92": [5.02, 10.41, 3.96], "Si95": [3.07, 10.06, 6.19], "Si96": [6.38, 0.6, 6.1], "Si97": [4.07, 0.38, 10.49], "Si101": [5.2, 3.33, -0.08], "Si103": [3.23, 3.79, 8.47], "Si105": [5.52, 2.57, 2.59], "Si106": [6.58, 3.34, 5.28], "Se108": [3.03, -0.52, 2.84]}}, {"charge": "+1", "unpaired_electrons": 1, "carriers": "on or beside the defect", "lowest_of_the_charges_tried_at_fermi_levels": "below 1.81 eV", "formation_energy_in_r2scan_ev": 3.13, "correction_included_in_hse06_ev": 0.58, "bonds_of_the_added_Se": "Si at 2.35, Si at 2.37 Å", "atoms_with_most_spin": [{"atom": "Se108", "spin": 0.86}], "unpaired_electrons_tried_in_either_method": [1], "starts": {"HSE06": 2, "r²SCAN": 13}, "largest_force_ev_per_angstrom": 0.027, "relaxed_positions_of_atoms_that_moved_over_0.15_angstrom": {"O5": [2.61, 9.16, 10.14], "O7": [6.1, 9.37, 3.31], "O8": [4.97, 8.3, 9.35], "O13": [6.32, 2.23, 6.36], "O34": [6.46, 11.55, 4.75], "O35": [0.89, 6.36, 1.44], "O36": [5.88, 2.34, 1.19], "O40": [3.88, 2.92, 2.88], "O41": [3.44, 9.41, 7.59], "O45": [2.75, 4.75, 7.31], "O49": [5.46, 6.13, 10.74], "O51": [1.87, 9.4, 5.48], "O53": [6.33, 2.49, 3.78], "O54": [4.36, 9.97, 5.18], "O55": [2.85, 7.05, 8.55], "O59": [1.61, 6.88, 6.31], "O63": [4.72, 4.23, 8.99], "O64": [2.74, 5.2, 2.82], "O67": [1.82, 3.27, 1.24], "O70": [6.15, 3.67, 11.14], "O71": [4.2, 4.28, 0.72], "Si85": [3.44, 8.5, 8.92], "Si89": [5.87, 4.78, 9.97], "Si92": [5.42, 10.53, 4.14], "Si95": [3.11, 10.11, 6.2], "Si101": [5.24, 3.26, -0.01], "Si104": [3.11, 3.95, 1.88], "Si105": [5.27, 2.15, 2.66], "Se108": [4.07, 0.12, 2.87]}}, {"charge": "0", "unpaired_electrons": 0, "lowest_of_the_charges_tried_at_fermi_levels": "above 1.81 eV and below 7.20 eV", "formation_energy_in_r2scan_ev": 4.11, "bonds_of_the_added_Se": "Si at 2.23, Si at 2.23 Å", "unpaired_electrons_tried_in_either_method": [0], "starts": {"HSE06": 1, "r²SCAN": 9}, "largest_force_ev_per_angstrom": 0.006, "relaxed_positions_of_atoms_that_moved_over_0.15_angstrom": {"O4": [9.4, 1.64, 4.63], "O5": [2.62, 9.27, 10.02], "O7": [6.15, 9.12, 3.71], "O8": [4.99, 8.41, 9.29], "O13": [6.4, 2.17, 6.39], "O20": [4.42, 7.83, 2.16], "O21": [3.51, 11.34, 11.41], "O29": [9.8, 3.83, 3.39], "O36": [5.99, 2.48, 1.19], "O40": [3.9, 2.71, 2.79], "O41": [3.5, 9.47, 7.44], "O44": [3.1, 0.29, 9.33], "O45": [2.73, 4.81, 7.33], "O46": [3.15, 2.36, 7.79], "O48": [8.33, 0.31, 6.63], "O49": [5.35, 6.18, 10.61], "O51": [1.89, 9.39, 5.38], "O53": [6.3, 2.49, 3.79], "O55": [2.88, 7.15, 8.5], "O59": [1.62, 6.9, 6.29], "O63": [4.72, 4.19, 8.94], "O65": [5.81, 6.62, 4.15], "O67": [1.81, 3.25, 1.25], "O68": [5.49, 4.42, 5.46], "O70": [6.14, 3.78, 11.14], "O71": [4.16, 4.28, 0.73], "Si79": [5.67, 7.75, 10.59], "Si89": [5.83, 4.81, 9.92], "Si92": [5.53, 10.56, 4.02], "Si94": [5.84, 7.73, 2.98], "Si95": [3.09, 10.2, 6.06], "Si101": [5.27, 3.32, 0.01], "Si103": [3.23, 3.81, 8.48], "Si105": [5.34, 2.0, 2.61], "Se108": [5.0, -0.2, 2.39]}}, {"charge": "−1", "unpaired_electrons": 1, "carriers": "on or beside the defect", "lowest_of_the_charges_tried_at_fermi_levels": "above 7.20 eV", "formation_energy_in_r2scan_ev": 10.33, "correction_included_in_hse06_ev": 0.31, "bonds_of_the_added_Se": "Si at 2.16, Si at 2.70 Å", "atoms_with_most_spin": [{"atom": "Si105", "spin": 0.51, "from_the_added_atom_angstrom": 2.7, "bonds": "O at 1.66, O at 1.67, O at 1.71, Se at 2.70 Å"}, {"atom": "Se108", "spin": 0.27}], "other_minima": [{"uncorrected_energy_over_this_in_hse06_ev": 1.03, "unpaired_electrons": 1, "carriers": "some spread over the cell"}], "unpaired_electrons_tried_in_either_method": [1], "starts": {"HSE06": 2, "r²SCAN": 14}, "largest_force_ev_per_angstrom": 0.042, "relaxed_positions_of_atoms_that_moved_over_0.15_angstrom": {"O5": [2.57, 9.12, 10.22], "O7": [5.98, 9.36, 3.35], "O8": [4.93, 8.36, 9.35], "O36": [5.99, 2.42, 1.13], "O40": [3.93, 2.77, 2.65], "O41": [3.21, 9.36, 7.66], "O45": [2.71, 4.74, 7.31], "O49": [5.43, 6.15, 10.68], "O51": [2.0, 9.37, 5.36], "O53": [6.29, 2.66, 3.68], "O54": [4.6, 9.82, 5.51], "O55": [2.85, 6.99, 8.64], "O59": [1.63, 6.92, 6.35], "O63": [4.69, 4.24, 8.95], "O64": [2.78, 5.09, 2.8], "O70": [6.17, 3.69, 11.07], "O71": [4.19, 4.32, 0.6], "Si85": [3.37, 8.48, 8.98], "Si89": [5.84, 4.79, 9.93], "Si92": [5.25, 10.55, 4.18], "Si95": [3.18, 10.06, 6.21], "Si101": [5.29, 3.27, -0.02], "Si104": [3.19, 3.88, 1.8], "Si105": [5.33, 1.85, 2.59], "Se108": [3.51, 0.12, 3.57]}}], "notes_on_the_results": {"warnings": ["HSE06 often shares a hole between two O in silica, as at five of our six sites of Al there, where spin resonance finds it on one."]}}